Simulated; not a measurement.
{"formula": "CuGa5S8", "space_group": "P-42m", "property": "Raman spectrum", "method": {"name": "harmonic modes at Γ, from force constants, Born charges and Raman tensors by perturbation theory in r²SCAN, with Placzek's formula for a powder's areas at 532 nm and 300 K, off resonance", "program": "The DFT code, with our own scripts for the modes, their symmetries and their areas", "known_error": "In our tests on 40 insulators, half of 110 measured Raman lines were met within 1.4%, and nine in ten within 7%; the line of largest area was the one that is measured strongest in 8 of 10 crystals (whose spectra we took from memory), and no efficiency was set against a measured one."}, "notes": ["Strongest means of largest area. Widths aren't calculated, and a narrow line may stand taller.", "Only a few kinds of bond are examined in naming a mode's motion, so it may also stretch others.", "Copper's filled 3d levels lie too high in r²SCAN, which often makes the gap far too narrow, so the electrons' response may be several times too large.", "Stability away from Γ wasn't calculated.", "The remaining notes are on the crystal's structure and ground state.", "r²SCAN puts Cu's and Ag's filled d levels too high, so such a compound's gap is typically 0.6 to 1.1 eV too narrow, and can close."], "caution": "Some of these results are doubtful; see the notes after them.", "values": {"lines_allowed_by_symmetry": 25, "strongest_line_cm-1": 392, "strongest_line_percent_of_area": 24, "strongest_line_efficiency_1e-9_per_cm_per_sr": 1300, "total_efficiency_1e-9_per_cm_per_sr": 5400, "lines": [{"frequency_cm-1": 73, "symmetry": "E", "area_percent_of_strongest": "<1", "kinetic_energy_and_motion": "Ga 67%, S 26%"}, {"frequency_cm-1": 81, "symmetry": "E", "area_percent_of_strongest": "<1", "kinetic_energy_and_motion": "Cu 54%, Ga 24%, S 21%"}, {"frequency_cm-1": 103, "symmetry": "B2", "area_percent_of_strongest": "<1", "kinetic_energy_and_motion": "Cu 71%, S 21%"}, {"frequency_cm-1": 109, "symmetry": "E", "area_percent_of_strongest": 2, "kinetic_energy_and_motion": "Ga 74%, S 25%"}, {"frequency_cm-1": 112, "symmetry": "A1", "area_percent_of_strongest": 14, "kinetic_energy_and_motion": "Ga 57%, S 43%"}, {"frequency_cm-1": 114, "symmetry": "B1", "area_percent_of_strongest": "<1", "kinetic_energy_and_motion": "Ga 85%"}, {"frequency_cm-1": 144, "symmetry": "E", "area_percent_of_strongest": 25, "kinetic_energy_and_motion": "Ga 60%, S 39%"}, {"frequency_cm-1": 148, "symmetry": "E", "area_percent_of_strongest": 15, "kinetic_energy_and_motion": "S 50%, Ga 46%"}, {"frequency_cm-1": 165, "symmetry": "B2", "area_percent_of_strongest": 1, "kinetic_energy_and_motion": "Ga 65%, S 32%"}, {"frequency_cm-1": 216, "symmetry": "E", "area_percent_of_strongest": 66, "kinetic_energy_and_motion": "S 52%, Cu 24%, Ga 24%; stretches Cu–S"}, {"frequency_cm-1": 227, "symmetry": "A1", "area_percent_of_strongest": 53, "kinetic_energy_and_motion": "S 99%"}, {"frequency_cm-1": 230, "symmetry": "B2", "area_percent_of_strongest": "<1", "kinetic_energy_and_motion": "S 87%"}, {"frequency_cm-1": 274, "symmetry": "E", "area_percent_of_strongest": 20, "kinetic_energy_and_motion": "S 64%, Ga 36%; stretches Ga–S"}, {"frequency_cm-1": 279, "symmetry": "B2", "area_percent_of_strongest": 2, "kinetic_energy_and_motion": "S 78%, Ga 15%"}, {"frequency_cm-1": 285, "symmetry": "A1", "area_percent_of_strongest": 51, "kinetic_energy_and_motion": "S 92%"}, {"frequency_cm-1": 297, "symmetry": "E", "area_percent_of_strongest": 2, "kinetic_energy_and_motion": "S 71%, Ga 29%; stretches Ga–S"}, {"frequency_cm-1": 334, "symmetry": "B1", "area_percent_of_strongest": 9, "kinetic_energy_and_motion": "S 96%; stretches Ga–S"}, {"frequency_cm-1": 341, "symmetry": "E", "area_percent_of_strongest": 3, "kinetic_energy_and_motion": "S 65%, Ga 34%; stretches Ga–S"}, {"frequency_cm-1": 342, "symmetry": "E", "area_percent_of_strongest": 3, "kinetic_energy_and_motion": "S 73%, Ga 27%; stretches Ga–S"}, {"frequency_cm-1": 347, "symmetry": "A1", "area_percent_of_strongest": 51, "kinetic_energy_and_motion": "S 99%; stretches Ga–S"}, {"frequency_cm-1": 351, "symmetry": "B2", "area_percent_of_strongest": "<1", "kinetic_energy_and_motion": "S 62%, Ga 38%; stretches Ga–S"}, {"frequency_cm-1": 357, "symmetry": "B2", "area_percent_of_strongest": "<1", "kinetic_energy_and_motion": "S 81%, Ga 19%; stretches Ga–S"}, {"frequency_cm-1": 370, "symmetry": "E", "area_percent_of_strongest": 4, "kinetic_energy_and_motion": "S 74%, Ga 26%; stretches Ga–S"}, {"frequency_cm-1": 387, "symmetry": "B1", "area_percent_of_strongest": "<1", "kinetic_energy_and_motion": "S 89%; stretches Ga–S"}, {"frequency_cm-1": 392, "symmetry": "A1", "area_percent_of_strongest": 100, "kinetic_energy_and_motion": "S 67%, Ga 33%; stretches Ga–S"}], "optical_modes_by_where_symmetry_allows_them": {"Raman": "5A1 + 3B1", "Raman and infrared": "6B2 + 11E", "neither Raman nor infrared": "3A2"}, "mean_electronic_permittivity": 6.15}, "structure": {"cell": {"a": 5.2, "c": 10.667}, "sites": [["Cu", "1a", 0, 0, 0], ["Ga", "1b", 0.5, 0.5, 0.5], ["Ga", "4m", 0, 0.5, 0.2459], ["S", "4n", 0.24, 0.24, 0.3822], ["S", "4n", 0.2547, 0.2547, 0.876]], "relaxed_in": "r²SCAN", "starting_structure": "a calculated one, made by putting other elements into a structure from the Materials Project or the Crystallography Open Database and relaxing it with the learned potential PET-OMat"}, "ground_state": {"method": "r²SCAN", "program": "dft", "energy_above_hull_meV_per_atom": 6, "magnetic_order": "none"}, "notes_on_the_results": {"notes": ["The line at 216 cm⁻¹ is 66% as strong as the strongest, so the calculation's error could make them change places.", "In the vibration at 392 cm⁻¹, with the largest move of an atom taken as 0.1 Å, the first-order changes of length include −0.09 to +0.10 Å for Ga–S (2.25 to 2.35 Å long, and changing most at 2.35) and +0.07 Å for Cu–S (2.29 Å long).", "For the three strongest lines, the sites with at least 15% of the kinetic energy are: S1 (34%), Ga2 (33%) and S2 (33%) in the A1 line at 392 cm⁻¹; S2 (49%), Cu (24%) and Ga2 (24%) in the E line at 216 cm⁻¹; S2 (71%) and S1 (28%) in the A1 line at 227 cm⁻¹. An element's sites are numbered in the structure's order.", "With a least direct gap of only 1.54 eV in r²SCAN, the Raman strengths are rough, and in our test a gap of 1.2 eV gave ZnO the wrong strongest line. They grow fast as a gap narrows, so any error in the gap shows in them, and a laser of 2.33 eV that is near the real gap, or above it, gives other strengths, by resonance.", "Polar modes are given at their transverse frequencies, with only the Raman area that is scattered within about 15 cm⁻¹ of those. Their longitudinal and oblique waves scatter at other frequencies, up to 398 cm⁻¹, and are left out of the lines, the total and the shares.", "The remaining notes are on the crystal's structure and ground state.", "The crystal lies 6 meV per atom above another structure of this formula, one built by analogy with a form of CuIn₅Te₈, in space group C2."]}, "run_times": {"this_property": ["r²SCAN DFPT Γ-point phonons, permittivity and Born charges with their ground state (14 atoms, 75 k-points, further k-points of its own for the field's response): 90 s on 16 vCPUs (Intel Xeon).", "r²SCAN DFPT Raman tensors and χ⁽²⁾ with their ground state (14 atoms, 75 k-points, 196-point k-mesh for the density and further k-points of its own for the field's response): 5.9 min on 16 vCPUs (Intel Xeon).", "Together these used 2.0 vCPU-hours."]}}